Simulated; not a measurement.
{"material": "amorphous SiO₂/largely crystalline HfO₂ with an oxide layer of Tl", "family": "dipole layers between amorphous silica and largely crystalline hafnia", "design": {"dopant": "Tl", "codopant": null, "share": 50}, "added_cations_1e14_per_cm2": {"Tl": 7.26}, "method": "Learned potentials made this structure. NEP89 quenched the two films, and PET-MAD relaxed them, and then, with every mass set to 25 u, melted the middle of the stack at 5000 K, held it at 3200 K for 4.5 ps, cooled it to 1400 K in 9 ps and then to 100 K, and relaxed it. r²SCAN at 500 eV (PAW, Γ point, dipole correction) then relaxed it for up to 12 steps, towards 0.12 eV/Å. Atoms tagged 0 stayed where the potentials put them, and those tagged 2 moved as one body. The undoped stacks' and crystalline oxides' values were calculated beforehand in the DFT code, with the same PAW files. A threshold shift is the vacuum step of a blank, which is the same stack with a layer of HfO₂, less this stack's.", "check_against_measurements": "This method missed its check: for six elements, differences between mean shifts were 0.32 V off, where 0.25 was allowed and predicting no change gives 0.44. That supports a large change's direction, and not its size. The other quantities are unchecked. No measured shift was compared for Tl.", "limits": "There is no silicon channel, gate metal or fixed charge, and the layer was put at the interface by hand. The potentials have no explicit long-range electrostatics. PET-MAD's energies favour large dipoles more than r²SCAN's do, so it probably exaggerates differences between layers. The slab's free faces can set its gap. The melt's height is fixed by an assumed volume for each oxide, which the added thickness mostly repeats.", "note": "This is one small glass. Its step scatters from glass to glass by 0.6 to 1.2 V, depending on the layer, so only the mean of many is a prediction. A state's shares are as the DFT code divides it among the atoms, and another division would give other shares.", "zero_of_the_shifts": "The blank only adds HfO₂ to HfO₂, which should shift nothing, yet its vacuum step lies 0.26 ± 0.05 V from that of the stack with no layer, for an unknown cause. So the zero of these shifts is unsure by about that much, and those from the blank were mostly more negative than the measured ones.", "threshold_shift_of_all_cells_V": {"mean": -1.111, "standard_error": 0.082, "cells": 122, "mean_from_the_stack_with_no_layer": -0.859}, "r2SCAN": {"vacuum_step_hafnia_less_silica_eV": -0.752, "slab_gap_eV": 3.032, "highest_filled_state_shares": {"Si": 0.01, "O": 0.58, "Hf": 0.03, "Tl": 0.38}, "lowest_empty_state_shares": {"Si": 0.01, "O": 0.31, "Hf": 0.04, "Tl": 0.64}, "threshold_shift_V": -1.34, "largest_force_left_eV_per_angstrom": 0.09, "dopants": {"Tl": {"effective_coordination_number": 2.33, "oxygen_bond_angstrom": 2.497, "share_of_its_oxygens_on_Si": 0.21, "share_of_its_oxygens_on_Hf": 0.79}}, "Si_O_Si_bridges": 46, "oxygens_on_one_Si": 4, "O_O_bonds": 0}, "structure_from_the_learned_potentials": {"cell_angstrom": [10.5, 10.5, 29.0], "elements": "Si O Si Si Si O O O O Si O O Si O O O O O Si O O Si O O Si Si O Si O Si O O O O Si O O Si O Si O O O Si Si O Si Si Si O Si O O O Si O O O O O O O O Si O O O O O Si O O O Hf Hf Hf Hf Hf Hf O Hf O Hf O O O O O Hf Hf O O O O Hf O O O Hf O O O O O Hf O O O O Hf Hf Hf Hf O O O O O O O O Hf O Hf O O O Hf O O O O Hf O O O O Hf O Hf O O Hf O Tl O Tl Tl Tl Tl O O Tl O Tl Tl", "tags": "111101100011101111100011001001100010010001111001001111000110010000110111121221211111212122211222211112121211212212112211112112211122112222221222111111111111", "positions_angstrom": [[8.848, 8.509, 11.995], [9.242, 10.081, 12.082], [6.035, 7.678, 11.649], [2.317, 7.333, 9.486], [8.864, 7.868, 6.339], [10.25, 1.969, 11.806], [1.673, 6.129, 10.392], [5.533, 2.681, 6.677], [7.373, 4.471, 6.037], [2.384, 2.802, 8.892], [2.727, 10.097, 12.595], [9.267, 3.897, 10.323], [5.068, 4.893, 11.692], [10.433, 10.126, 8.567], [4.472, 10.082, 10.396], [8.768, 1.078, 9.827], [8.963, 8.094, 10.419], [3.3, 1.778, 9.725], [7.868, 7.446, 9.391], [9.747, 3.645, 5.388], [7.304, 3.575, 8.481], [9.928, 2.061, 5.768], [5.967, 6.143, 12.199], [9.674, 7.555, 12.989], [4.35, 5.27, 8.796], [6.373, 3.944, 7.187], [2.478, 8.534, 10.52], [0.784, 9.171, 7.555], [3.167, 4.187, 8.677], [1.932, 5.524, 11.884], [0.934, 4.246, 11.982], [6.188, 0.344, 5.658], [8.029, 0.079, 7.503], [1.421, 7.861, 8.241], [0.124, 3.302, 10.961], [2.064, 2.247, 7.429], [4.922, 0.519, 8.01], [6.076, 1.972, 11.913], [10.311, 8.581, 6.418], [8.949, 4.845, 6.169], [3.718, 6.763, 8.876], [1.562, 6.497, 13.109], [7.266, 8.393, 12.458], [8.526, 4.496, 9.03], [4.665, 0.916, 9.564], [1.906, 10.106, 6.872], [2.13, 1.106, 6.296], [8.965, 1.043, 11.438], [5.07, 1.144, 6.51], [5.334, 5.141, 7.528], [3.523, 9.334, 11.47], [4.613, 8.271, 12.109], [5.826, 1.766, 10.306], [7.901, 5.861, 9.57], [7.746, 10.481, 5.897], [3.649, 1.097, 5.712], [9.071, 6.394, 5.664], [5.196, 4.889, 10.098], [5.719, 3.548, 12.284], [9.815, 1.931, 7.397], [0.899, 1.515, 5.297], [5.246, 1.078, 12.924], [9.45, 4.824, 7.726], [9.256, 0.728, 8.336], [8.181, 7.773, 7.824], [7.981, 8.925, 5.458], [3.487, 5.046, 12.089], [7.677, 1.72, 12.131], [8.751, 1.072, 5.18], [0.29, 6.952, 14.064], [6.413, 7.837, 10.056], [1.023, 2.961, 9.688], [0.408, 8.88, 18.027], [7.078, 9.272, 23.39], [5.171, 7.72, 18.013], [8.828, 6.688, 22.292], [5.325, 1.436, 22.289], [3.825, 5.197, 19.732], [5.325, 6.685, 22.293], [5.6, 9.322, 19.209], [7.234, 5.396, 19.588], [5.634, 4.076, 19.459], [8.976, 2.609, 18.589], [3.589, 6.336, 18.095], [1.824, 0.067, 23.76], [8.846, 6.567, 20.177], [0.08, 5.279, 21.812], [3.369, 8.867, 18.1], [0.077, 9.274, 23.391], [1.825, 6.686, 22.296], [0.073, 0.028, 21.807], [1.863, 1.112, 20.06], [1.491, 3.286, 16.486], [3.574, 0.023, 21.805], [0.076, 4.022, 23.393], [7.077, 2.549, 22.001], [1.824, 2.872, 23.817], [5.344, 6.534, 20.167], [10.395, 4.575, 16.569], [1.825, 6.195, 20.134], [10.217, 5.63, 14.876], [8.827, 8.123, 23.818], [1.817, 9.036, 20.091], [5.325, 0.064, 23.762], [7.138, 0.054, 19.709], [0.077, 7.805, 22.001], [8.935, 1.21, 20.182], [3.549, 1.058, 18.028], [8.824, 0.065, 23.766], [3.546, 10.263, 19.64], [8.827, 1.437, 22.291], [3.576, 9.272, 23.39], [0.014, 10.164, 19.605], [1.826, 8.126, 23.82], [5.204, 1.166, 20.158], [7.108, 1.615, 18.311], [7.078, 0.022, 21.806], [3.575, 7.798, 22.004], [5.431, 8.046, 16.117], [8.64, 9.369, 19.279], [0.032, 1.079, 18.095], [5.12, 2.444, 18.375], [0.076, 2.556, 21.998], [1.821, 2.215, 18.236], [6.731, 6.455, 17.96], [7.077, 7.799, 22.002], [8.823, 5.314, 23.763], [1.848, 7.644, 18.577], [9.265, 2.863, 16.498], [0.591, 6.055, 17.863], [5.326, 2.872, 23.815], [3.572, 5.271, 21.81], [10.311, 5.256, 19.682], [3.261, 3.501, 18.855], [7.074, 5.273, 21.807], [3.575, 2.549, 22.002], [5.324, 5.314, 23.765], [3.575, 4.021, 23.393], [8.828, 2.873, 23.819], [1.823, 1.438, 22.288], [5.222, 3.108, 16.561], [5.326, 8.124, 23.816], [7.076, 4.02, 23.391], [1.826, 5.315, 23.772], [2.802, 9.214, 15.046], [8.848, 4.816, 17.972], [7.055, 2.772, 15.088], [10.443, 0.995, 15.465], [3.553, 4.628, 15.687], [2.99, 1.792, 13.349], [8.624, 3.904, 20.128], [0.733, 8.057, 15.115], [9.082, 8.172, 16.863], [0.419, 3.477, 18.98], [6.838, 6.163, 15.506], [6.287, 9.924, 14.768]]}, "structure_after_r2SCAN": {"cell_angstrom": [10.5, 10.5, 29.0], "elements": "Si O Si Si Si O O O O Si O O Si O O O O O Si O O Si O O Si Si O Si O Si O O O O Si O O Si O Si O O O Si Si O Si Si Si O Si O O O Si O O O O O O O O Si O O O O O Si O O O Hf Hf Hf Hf Hf Hf O Hf O Hf O O O O O Hf Hf O O O O Hf O O O Hf O O O O O Hf O O O O Hf Hf Hf Hf O O O O O O O O Hf O Hf O O O Hf O O O O Hf O O O O Hf O Hf O O Hf O Tl O Tl Tl Tl Tl O O Tl O Tl Tl", "tags": "111101100011101111100011001001100010010001111001001111000110010000110111121221211111212122211222211112121211212212112211112112211122112222221222111111111111", "positions_angstrom": [[8.859, 8.612, 11.942], [9.192, 10.188, 12.039], [6.054, 7.714, 11.657], [2.32, 7.336, 9.474], [8.864, 7.868, 6.339], [10.25, 2.046, 11.813], [1.642, 6.126, 10.329], [5.533, 2.681, 6.677], [7.373, 4.471, 6.037], [2.384, 2.802, 8.892], [2.73, 10.165, 12.525], [9.282, 3.948, 10.318], [5.071, 4.932, 11.663], [10.433, 10.126, 8.567], [4.493, 10.068, 10.371], [8.774, 1.146, 9.804], [8.96, 8.157, 10.378], [3.291, 1.766, 9.72], [7.861, 7.469, 9.388], [9.747, 3.645, 5.388], [7.304, 3.575, 8.481], [9.928, 2.061, 5.768], [5.977, 6.167, 12.183], [9.802, 7.767, 12.904], [4.35, 5.27, 8.796], [6.373, 3.944, 7.187], [2.502, 8.517, 10.521], [0.784, 9.171, 7.555], [3.167, 4.187, 8.677], [1.94, 5.59, 11.836], [0.922, 4.332, 11.998], [6.188, 0.344, 5.658], [8.029, 0.079, 7.503], [1.421, 7.861, 8.241], [0.137, 3.373, 10.97], [2.064, 2.247, 7.429], [4.922, 0.519, 8.01], [6.072, 2.015, 11.895], [10.311, 8.581, 6.418], [8.949, 4.845, 6.169], [3.718, 6.763, 8.876], [1.672, 6.662, 12.99], [7.303, 8.414, 12.446], [8.517, 4.517, 9.027], [4.663, 0.913, 9.562], [1.906, 10.106, 6.872], [2.13, 1.106, 6.296], [8.956, 1.149, 11.414], [5.07, 1.144, 6.51], [5.334, 5.141, 7.528], [3.539, 9.342, 11.459], [4.632, 8.3, 12.114], [5.811, 1.785, 10.295], [7.896, 5.884, 9.567], [7.746, 10.481, 5.897], [3.649, 1.097, 5.712], [9.071, 6.394, 5.664], [5.229, 4.901, 10.075], [5.666, 3.571, 12.268], [9.815, 1.931, 7.397], [0.899, 1.515, 5.297], [5.286, 1.083, 12.91], [9.45, 4.824, 7.726], [9.256, 0.728, 8.336], [8.181, 7.773, 7.824], [7.981, 8.925, 5.458], [3.486, 5.088, 12.014], [7.68, 1.853, 12.093], [8.751, 1.072, 5.18], [0.455, 7.226, 13.943], [6.412, 7.862, 10.057], [1.042, 2.99, 9.713], [0.6, 9.473, 17.806], [7.24, 9.834, 23.195], [5.325, 8.282, 17.84], [8.99, 7.249, 22.096], [5.487, 1.998, 22.093], [3.988, 5.755, 19.539], [5.488, 7.247, 22.097], [5.762, 9.879, 19.028], [7.406, 5.948, 19.374], [5.799, 4.644, 19.248], [9.119, 3.152, 18.431], [3.745, 6.885, 17.893], [1.986, 0.628, 23.564], [9.004, 7.129, 19.977], [0.243, 5.841, 21.616], [3.531, 9.417, 17.947], [0.239, 9.836, 23.195], [1.988, 7.248, 22.1], [0.235, 0.59, 21.611], [2.028, 1.672, 19.87], [1.687, 3.772, 16.281], [3.736, 0.585, 21.609], [0.239, 4.584, 23.197], [7.24, 3.111, 21.805], [1.986, 3.434, 23.621], [5.499, 7.1, 19.963], [10.581, 5.033, 16.476], [1.99, 6.746, 19.943], [10.328, 5.953, 14.754], [8.99, 8.685, 23.622], [1.96, 9.584, 19.912], [5.488, 0.626, 23.566], [7.297, 0.604, 19.519], [0.24, 8.366, 21.805], [9.091, 1.756, 19.997], [3.719, 1.609, 17.831], [8.986, 0.627, 23.57], [3.705, 10.826, 19.455], [8.99, 1.998, 22.095], [3.739, 9.834, 23.194], [0.168, 10.714, 19.41], [1.988, 8.688, 23.624], [5.362, 1.726, 19.964], [7.261, 2.164, 18.13], [7.24, 0.584, 21.61], [3.738, 8.36, 21.808], [5.555, 8.655, 15.932], [8.798, 9.933, 19.047], [0.196, 1.642, 17.927], [5.287, 3.002, 18.184], [0.238, 3.118, 21.802], [1.996, 2.758, 18.044], [6.877, 7.015, 17.753], [7.239, 8.361, 21.806], [8.985, 5.876, 23.567], [1.997, 8.2, 18.396], [9.401, 3.375, 16.35], [0.688, 6.638, 17.691], [5.488, 3.434, 23.62], [3.735, 5.833, 21.614], [10.462, 5.811, 19.519], [3.42, 4.048, 18.686], [7.236, 5.835, 21.612], [3.738, 3.111, 21.806], [5.486, 5.875, 23.569], [3.737, 4.582, 23.197], [8.99, 3.435, 23.623], [1.986, 2.0, 22.092], [5.395, 3.674, 16.375], [5.489, 8.685, 23.62], [7.239, 4.582, 23.195], [1.988, 5.877, 23.576], [2.907, 9.671, 15.037], [8.942, 5.331, 17.815], [7.286, 3.458, 14.893], [10.495, 1.453, 15.348], [3.719, 5.2, 15.518], [2.986, 1.908, 13.177], [8.821, 4.456, 19.981], [0.963, 8.328, 14.962], [9.328, 8.574, 16.671], [0.572, 4.076, 18.689], [6.958, 6.726, 15.319], [6.561, 10.531, 14.828]]}, "run_times": ["melt and quench of 2 cells with the learned potential PET-MAD, 64 runs (156 atoms): 1,839 to 5,260 s each on 4 vCPUs (AMD EPYC, Intel Xeon).", "r²SCAN relaxation, 122 runs (156 atoms): 89 to 1,435 s each on 16 vCPUs (AMD EPYC, Intel Xeon).", "HSE06 single point, 4 runs (156 atoms): 441 to 870 s each on 16 vCPUs (AMD EPYC, Intel Xeon)."]}